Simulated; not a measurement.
{"formula": "NaCdAs", "space_group": "Pnma", "property": "point defect", "of": {"defect": "interstitial As"}, "method": {"name": "HSE06 supercell at one k-point, with the atoms held where r²SCAN left them after a search in PBEsol, and corrected for its size", "program": "VASP 6.6.1, with our DFT code for the band gap and the permittivities, and pydefect 0.10.1 for the correction", "known_error": "This sort of defect wasn't checked systematically, but donors' levels deeper than 0.1 eV were 0.3 eV from measured ones on average, and anion vacancies' 0.5 eV; those tests had no host whose gap r²SCAN closes."}, "notes": ["Charges from +1 to −3 were calculated, in a supercell of 48 atoms whose images lie 11.1 Å apart. There, at one mean-value k-point, away from Γ, VASP relaxed 15 defect structures with PBEsol, and then, with r²SCAN, the best at each charge that the defect held. A relaxation stops, often at its first step in the second functional, once it is predicted to gain under 4 meV more in the first or 8 meV in the second, and that gain is counted. One that runs out of steps may have up to 50 meV left. The size correction (after Kumagai and Oba) uses a static permittivity of 22, from our DFT code's perturbation theory with r²SCAN. That functional gives this crystal a direct gap of only 0.09 eV, so the permittivity is a rough one, from a coarse k-mesh that avoids the points of high symmetry.", "Only its likeliest places were calculated, so a lower one may have been missed. Only the nearest neighbours are listed, so longer bonds may be left out."], "caution": "Some of these results are doubtful; see the notes after them.", "structure": {"cell": {"a": 7.549, "b": 4.461, "c": 8.071}, "sites": [["Na", "4c", 0.018, 0.25, 0.1741], ["Cd", "4c", 0.1507, 0.25, 0.5749], ["As", "4c", 0.2782, 0.25, 0.8912]], "relaxed_in": "r²SCAN", "starting_structure": "a measured one from the Crystallography Open Database"}, "values": {"host_band_gap_eV": 0.23, "stable_charges": [1, 0], "further_charges_may_be_stable": true, "transition_levels": [{"charges": "+1/0", "above_valence_band_eV": null, "below_conduction_band_eV": null}]}, "ground_state": {"method": "r²SCAN", "program": "our DFT code", "energy_above_hull_meV_per_atom": 0, "magnetic_order": "none"}, "notes_on_the_results": {"notes": ["VASP then ran HSE06 on three of the defect's structures and on the perfect cell, with the atoms held. Those are the states that were stable in r²SCAN or might become so, and the hybrid hasn't tested any other charge. The valence-band top is the perfect cell's highest level, moved by r²SCAN's step from its k-point to the true top, and the gap of 0.2 eV is HSE06's by our DFT code.", "As the Fermi level rises through the gap, the defect's charge goes from +1 to 0. (+1/0) isn't settled: at a charge of 0, not every starting structure settled in the search for a distortion that traps its electron. It isn't known whether the defect can turn negative.", "Counting from the valence-band top, the study from r²SCAN's energies, in the same gap, has (+1/0) at 0.21 eV. Not all of that study's levels are settled.", "At a charge of +1, it has 2 As at 2.46 to 2.64 Å, 3 Na at 2.63 to 2.96 Å and 2 Cd at 2.73 to 2.81 Å, and one Na atom has moved 0.9 Å away from it.", "These further numbers aren't settled. By HSE06's own states, at +1, 0 and −1, (+1/0) lies 0.11 eV inside the conduction band.", "The remaining notes are on the crystal's structure and ground state.", "Learned potentials relaxed some other structures of this formula and put them higher, and DFT didn't calculate them, so one may still be lower.", "In r²SCAN, a gap as narrow as this crystal's is often half the real one, or less."]}, "run_times": {"this_property": ["Our DFT code, r²SCAN single point (12 atoms, 45 k-points): 13 s on 4 vCPUs (AMD EPYC).", "Our DFT code, HSE06 single point (12 atoms, 54 k-points): 41 s on 16 vCPUs (AMD EPYC).", "Our DFT code, HSE06 single point with band energies, 2 runs (12 atoms, 54 k-points, bands at 4 k-points): 80 to 98 s each on 16 vCPUs (AMD EPYC).", "Our DFT code, r²SCAN single point with band energies (12 atoms, 72 k-points, bands at 4 k-points): 19 s on 4 vCPUs (Intel Xeon).", "Our DFT code, r²SCAN DFPT permittivity and Born charges with their ground state (12 atoms, 45 k-points): 3.4 min on 16 vCPUs (AMD EPYC).", "Our DFT code, r²SCAN DFPT Γ-point phonons with their ground state (12 atoms, 45 k-points): 11 min on 16 vCPUs (AMD EPYC).", "pydefect, finite-size charge corrections, 25 runs: 2 to 4 s each on 4 vCPUs, summing to 65 s.", "Its runs, timed or not, include those on the perfect crystal, and the semilocal search for the defect's structures."]}}